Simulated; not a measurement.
{"formula": "Cu2MgSnTe4", "space_group": "I-42m", "property": "point defect", "of": {"defect": "Sn on Mg's site"}, "method": {"name": "HSE06 supercell at one k-point, with the atoms held where r²SCAN+rVV10 left them after a search in PBEsol, and corrected for its size", "program": "VASP 6.6.1, with our DFT code for the band gap and the permittivities, our DFT code for the step to the valence-band top, and pydefect 0.10.1 for the correction", "known_error": "This sort of defect wasn't checked systematically, but donors' levels deeper than 0.1 eV were 0.3 eV from measured ones on average, and anion vacancies' 0.5 eV. Any check of this hybrid's levels against measurement, here or in the notes, used r²SCAN's step from the supercell's highest filled level to the valence-band top. None was repeated with the hybrid's own step, which is used here. That step is calculated in our DFT code, and is taken to be the same in VASP."}, "notes": ["Charges from +2 to 0 were calculated, in a supercell of 48 atoms whose images lie 11.6 Å apart. There, at one mean-value k-point, away from Γ, VASP relaxed eleven defect structures with PBEsol, and then, with r²SCAN+rVV10, the best at each charge that the defect held. A relaxation stops, often at its first step in the second functional, once it is predicted to gain under 4 meV more in the first or 8 meV in the second, and that gain is counted. One that runs out of steps may have up to 50 meV left. The size correction (after Kumagai and Oba) uses a static permittivity of 11.1 to 12.1 by axis, from our DFT code's perturbation theory with r²SCAN. That functional gives this crystal a direct gap of only 0.41 eV, so the permittivity is a rough one, from a coarse k-mesh that avoids the points of high symmetry.", "Only the nearest neighbours are listed, so longer bonds may be left out.", "The remaining notes are on the crystal's structure and ground state.", "The ground state's two gaps alone don't show whether spin–orbit coupling has inverted the bands.", "r²SCAN+rVV10 puts Cu's and Ag's filled d levels too high, so such a compound's gap is typically 0.6 to 1.1 eV too narrow, and can close.", "With spin–orbit coupling a gap in r²SCAN+rVV10 is usually too narrow, unless the bands are inverted, so it needn't be nearer the real one than the gap without."], "caution": "Some of these results are doubtful; see the notes after them.", "structure": {"cell": {"a": 6.197, "c": 12.299}, "sites": [["Cu", "4d", 0, 0.5, 0.25], ["Mg", "2a", 0, 0, 0], ["Sn", "2b", 0, 0, 0.5], ["Te", "8i", 0.2497, 0.2497, 0.1405]], "relaxed_in": "r²SCAN+rVV10", "starting_structure": "a calculated one from the Open Quantum Materials Database"}, "values": {"host_band_gap_eV": 0.93, "stable_charges": [2, 1, 0], "further_charges_may_be_stable": true, "transition_levels": [{"charges": "+2/+1", "above_valence_band_eV": 0.2, "below_conduction_band_eV": 0.73}, {"charges": "+1/0", "above_valence_band_eV": 0.44, "below_conduction_band_eV": 0.49}]}, "ground_state": {"method": "r²SCAN+rVV10", "program": "our DFT code", "energy_above_hull_meV_per_atom": 28, "magnetic_order": "none"}, "notes_on_the_results": {"notes": ["VASP then ran HSE06 on three of the defect's structures and on the perfect cell, with the atoms held. Those are the states that were stable in r²SCAN or might become so, and the hybrid hasn't tested any other charge. The valence-band top is the perfect cell's highest level, moved by HSE06's own step from its k-point to the true top, and the gap of 0.9 eV is HSE06's by our DFT code. These values leave out spin–orbit coupling, which narrows the ground state's gap by 0.16 eV. The step from the perfect cell's highest filled level to the valence-band top is 0.16 eV, by two HSE06 runs in our DFT code on r²SCAN+rVV10's structures: the perfect supercell at its one k-point, and the crystal's own cell on a k-mesh. Having only one k-point shifts that level, usually downwards through the exact exchange, and counting the step from it cancels that error.", "As the Fermi level rises through the gap, the defect's charge goes from +2 to +1, then 0. (+2/+1) lies 0.20 eV above the valence-band top and 0.73 eV below the conduction-band bottom. (+1/0) lies 0.44 eV above the valence-band top and 0.49 eV below the conduction-band bottom. No negative state was found to be stable in the gap.", "Counting from the valence-band top, the study from r²SCAN+rVV10's energies, in the same gap, has (+2/+1) at 0.29 eV; (+1/0) at 0.56 eV.", "At a charge of +2, it has 4 Te at 2.84 Å, where Mg had 4 Te at 2.79 Å. At a charge of +1, with one unpaired electron and 78% of the atoms' spin on one Sn and four Te, it has 4 Te at 2.93 Å, where Mg had 4 Te at 2.79 Å. At a charge of 0, it has 4 Te at 3.02 to 3.06 Å, where Mg had 4 Te at 2.79 Å, and lies 0.3 Å off the site.", "No run was made at a negative charge, since the search stops where PBEsol shows no level of the defect's own for more electrons, so such a state isn't ruled out. That near the valence-band top, and at so high a charge, (+2/+1) may not lie in the gap at all, given the error of the correction for the cell's size. Not every starting structure settled in the search for a distortion that traps an electron at a charge of +2, so a lower state at a charge of +1 may have been missed."]}, "run_times": {"this_property": ["Our DFT code, r²SCAN single point, 2 runs (8 atoms): 11 s (144 k-points) and 16 s (36 k-points) on 4 vCPUs (AMD EPYC).", "Our DFT code, r²SCAN single point with band energies, 3 runs (8 atoms): from 10 s (75 k-points, bands at 4 k-points) to 23 s (5×5×5 k-mesh, bands at 61 k-points) on 4 vCPUs (AMD EPYC), summing to 47 s.", "Our DFT code, HSE06 single point with band energies (8 atoms, 75 k-points, bands at 2 k-points): 76 s on 16 vCPUs (AMD EPYC).", "Our DFT code, HSE06 single point (8 atoms, 75 k-points): 31 s on 16 vCPUs (AMD EPYC).", "Our DFT code, r²SCAN DFPT permittivity and Born charges with their ground state (8 atoms, 32 k-points): 6.8 min on 4 vCPUs (AMD EPYC).", "Our DFT code, r²SCAN DFPT Γ-point phonons with their ground state (8 atoms, 32 k-points): 30 min on 4 vCPUs (AMD EPYC).", "pydefect, finite-size charge corrections, 10 runs: 2 to 3 s each on 4 vCPUs, summing to 25 s.", "Our DFT code, HSE06 single point of the perfect supercell for the step to the valence-band top (48 atoms, 1 k-point): 64 s on 16 vCPUs (Intel Xeon).", "Our DFT code, HSE06 single point with band edges for the step to the valence-band top (8 atoms, 100 k-points): 2.4 min on 16 vCPUs (Intel Xeon).", "Its runs, timed or not, include those on the perfect crystal, and the semilocal search for the defect's structures."]}}